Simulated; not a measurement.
{"formula": "C16H12O3", "space_group": "P2_1", "property": "relaxed structure and formation energy", "method": {"name": "r²SCAN+rVV10", "program": "dft", "known_error": "On molecular and organic crystals with hydrogen in our tests, none with a Hubbard U, it put 14 formation energies 0.1 eV per atom below their measured enthalpies, and made volumes 5% too small, on average. Its competing phases and elements may have used any of our builds. Put on one zero, their energies agreed within 0.13 meV per atom in nine of ten, but about one magnetic run in fifty ended in another state."}, "notes": ["The hull is built from a list of measured and predicted phases of these elements, in the same method. Most of those were relaxed by a learned potential and then loosely by DFT, which in a few left the potential's cell as it was.", "The formation energy leaves out zero-point energy, which matters with so much hydrogen.", "The cohesive energy is relative to free atoms, and not to free molecules.", "An organic compound can lie far above the hull and still keep, since its bonds change only over high barriers.", "The groups are judged by their atoms' distances, and leave out bonds to metals.", "A label such as C1 counts that element's sites, in the structure's order.", "The formation energy is relative to graphite, H₂ molecules and O₂ molecules.", "Our list of phases has no other structure of this formula, so none was compared."], "caution": "Some of these results are doubtful; see the notes after them.", "values": {"formation_energy_eV_per_atom": -0.156, "energy_above_hull_meV_per_atom": 216, "cohesive_energy_eV_per_atom": 5.31, "band_gap_eV": 1.78, "gap_is_direct": true, "least_direct_gap_eV": 1.78, "density_g_per_cm3": 1.47, "volume_Å3_per_atom": 9.17, "magnetic_order": "none", "covalent_groups_of_non_metals_per_formula_unit": {"C16H12O3": 1}, "dimensions_of_bonding": 0, "is_polar": true, "nearest_neighbours_Å": {"C–H": 1.08, "C–O": 1.23, "C–C": 1.38}, "neighbours": {"C1, C9 and C13": "1 O at 1.23 to 1.34 Å and 2 C at 1.40 to 1.49 Å", "C2, C5, C6, C11, C15 and C16": "1 H at 1.08 to 1.09 Å and 2 C at 1.38 to 1.40 Å (C–C–C 120 to 123°)", "C3, C4, C7, C8 and C12": "3 C at 1.39 to 1.50 Å", "C10": "3 H at 1.09 Å and 1 C at 1.50 Å", "C14": "3 H (1 at 1.08 and 2 at 1.09 Å) and 1 O at 1.43 Å", "H1, H2, H3, H4, H5, H6, H7, H8, H9, H10, H11 and H12": "1 C at 1.08 to 1.09 Å", "O1 and O3": "1 C at 1.23 Å", "O2": "2 C at 1.34 and 1.43 Å (118° apart)"}, "lowest_mixture_of_other_formulas": [{"formula": "C", "share_of_atoms": 0.468}, {"formula": "H2O", "space_group": "R-3", "share_of_atoms": 0.29, "formation_energy_eV_per_atom": -1.067, "structure_is_from": "the Materials Project"}, {"formula": "CH4", "space_group": "I-43m", "share_of_atoms": 0.242, "formation_energy_eV_per_atom": -0.258, "structure_is_from": "the Materials Project"}], "energy_above_that_mixture_meV_per_atom": 216}, "structure": {"cell": {"a": 8.735, "b": 4.803, "c": 13.633, "beta": 96.07}, "sites": [["C", "2a", 0.0387, 0, 0.3182], ["C", "2a", 0.054, 0.0687, 0.868], ["C", "2a", 0.0531, 0.2032, 0.2372], ["C", "2a", 0.0724, 0.8797, 0.7924], ["C", "2a", 0.079, 0.5874, 0.0862], ["C", "2a", 0.162, 0.6391, 0.4306], ["C", "2a", 0.1725, 0.8246, 0.3526], ["C", "2a", 0.1918, 0.217, 0.1914], ["C", "2a", 0.2036, 0.4124, 0.1145], ["C", "2a", 0.2229, 0.8855, 0.7489], ["C", "2a", 0.2855, 0.4687, 0.462], ["C", "2a", 0.3081, 0.84, 0.3072], ["C", "2a", 0.323, 0.0317, 0.2236], ["C", "2a", 0.3424, 0.63, 0.9948], ["C", "2a", 0.4205, 0.4823, 0.4157], ["C", "2a", 0.432, 0.6681, 0.3392], ["H", "2a", 0.0565, 0.6298, 0.4657], ["H", "2a", 0.0853, 0.7387, 0.0282], ["H", "2a", 0.1492, 0.2067, 0.8917], ["H", "2a", 0.2064, 0.9369, 0.6704], ["H", "2a", 0.2541, 0.5928, 0.9333], ["H", "2a", 0.2829, 0.6861, 0.7546], ["H", "2a", 0.2969, 0.0427, 0.7875], ["H", "2a", 0.2764, 0.327, 0.523], ["H", "2a", 0.3294, 0.8398, 0.0238], ["H", "2a", 0.4551, 0.607, 0.9691], ["H", "2a", 0.4644, 0.1832, 0.6974], ["H", "2a", 0.483, 0.8483, 0.5599], ["O", "2a", 0.0812, 0.4755, 0.6432], ["O", "2a", 0.3339, 0.4261, 0.0707], ["O", "2a", 0.4423, 0.0288, 0.1835]], "relaxed_in": "r²SCAN+rVV10", "before_relaxation": {"source": "a measured one from the Crystallography Open Database", "space_group": "P2_1", "cell": {"a": 8.881, "b": 4.894, "c": 13.779, "beta": 96.14}, "sites": [["C", "2a", 0.0455, 0, 0.3195], ["C", "2a", 0.0481, 0.056, 0.8662], ["C", "2a", 0.058, 0.1992, 0.2381], ["C", "2a", 0.0647, 0.8745, 0.7905], ["C", "2a", 0.0813, 0.5695, 0.0867], ["C", "2a", 0.167, 0.6448, 0.4308], ["C", "2a", 0.177, 0.8243, 0.3528], ["C", "2a", 0.1931, 0.2079, 0.1912], ["C", "2a", 0.2027, 0.3954, 0.1138], ["C", "2a", 0.2125, 0.8847, 0.7456], ["C", "2a", 0.2877, 0.4768, 0.4613], ["C", "2a", 0.3086, 0.8353, 0.3065], ["C", "2a", 0.3227, 0.0241, 0.2235], ["C", "2a", 0.3406, 0.6034, 0.9941], ["C", "2a", 0.4187, 0.4841, 0.414], ["C", "2a", 0.4299, 0.6626, 0.3374], ["H", "2a", 0.0774, 0.6385, 0.4628], ["H", "2a", 0.0876, 0.698, 0.0357], ["H", "2a", 0.1295, 0.176, 0.8865], ["H", "2a", 0.1927, 0.9313, 0.6763], ["H", "2a", 0.2575, 0.5774, 0.9422], ["H", "2a", 0.2622, 0.7058, 0.7524], ["H", "2a", 0.2786, 0.0235, 0.7791], ["H", "2a", 0.2815, 0.3559, 0.5147], ["H", "2a", 0.3337, 0.7862, 0.0223], ["H", "2a", 0.4377, 0.5843, 0.967], ["H", "2a", 0.4802, 0.168, 0.6943], ["H", "2a", 0.4992, 0.8657, 0.5655], ["O", "2a", 0.0713, 0.4798, 0.6412], ["O", "2a", 0.3304, 0.402, 0.0685], ["O", "2a", 0.4401, 0.0235, 0.1843]]}}, "measured": ["Measured at 100 K: a = 8.881 Å, b = 4.894 Å, c = 13.779 Å and β = 96.14° (Osman et al., Acta Crystallographica E, 2011; COD 2232187). The relaxed volume is 4.5% smaller. In the measured cell, the relaxed fractional coordinates put every atom but H within 0.11 Å of its measured place, and every H within 0.24 Å. A measured place of H is often rough, above all where it was found with X-rays, which hardly see H and put it too near the atom that it is bonded to."], "notes_on_the_results": {"notes": ["DFT reaches this structure both by itself and after a learned potential has taken the relaxation's first steps. No distortion of lower symmetry was looked for, except any that an order of spins or orbitals brings, so the crystal may be unstable against one.", "The strongest bonds, judged by their lengths, form separate C₁₆H₁₂O₃ groups, and the shortest contact between those is H–H at 2.12 Å. Between atoms other than H it is C–O at 3.16 Å.", "No moments survive from a start with parallel spins.", "The band gap is direct, at the zone-boundary point k = (0.5, 0, 0). Here k is in the reciprocal axes of the conventional cell.", "In our tests on crystals of molecules, so narrow a gap in r²SCAN+rVV10 was typically 25 to 40% narrower than HSE06's, which may itself be too narrow."]}, "run_times": {"relaxation_and_ground_state": ["The learned potential PET-MAD, first guess at the structure, which DFT may not use (62 atoms): 46 s on 4 vCPUs (AMD EPYC).", "r²SCAN+rVV10 single point, 2 runs (62 atoms, 18 k-points, spin-polarised): 11 to 22 s each on 16 vCPUs.", "r²SCAN+rVV10 relaxation, 4 runs (62 atoms): from 8 s (18 k-points, 2 steps) to 49 s (18 k-points, 13 steps) on 16 vCPUs, summing to 1.9 min.", "r²SCAN+rVV10 single point with band energies, 3 runs (62 atoms, 18 k-points): from 9 s (bands at 18 k-points) to 47 s (bands at 54 k-points) on 16 vCPUs, summing to 77 s.", "Together these used 63 vCPU-minutes."]}}